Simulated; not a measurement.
{"formula": "CsTcF5", "space_group": "Imma", "property": "magnetic ground state among collinear orders", "method": {"name": "r²SCAN", "program": "dft", "known_error": "On insulators without a U in our tests, it told rightly whether a magnet has a net moment or is an antiferromagnet in 124 of 135, missed measured ordered moments by 0.4 μB on average, and gave an order to 9 of 22 that really have none. Its competing phases and elements may have used any of our builds. Put on one zero, their energies agreed within 0.13 meV per atom in nine of ten, but about one magnetic run in fifty ended in another state."}, "notes": ["The moments are spins alone, and a site's is that within a sphere whose radius is about 0.4 of its atom's shortest bond. That holds only a third to three quarters of a 4d or 5d ion's spin.", "A label such as F2 counts that element's sites, in the structure's order."], "caution": "Some of these results are doubtful; see the notes after them.", "values": {"magnetic_order": "antiferromagnetic", "kind_of_order_is_decided_in_this_method": true, "net_moment_μB_per_formula_unit": 0.0, "site_moments_μB": {"Tc": [1.67, -1.67], "F2": [0.09, -0.09], "F3": [0.1, -0.1]}, "list_of_orders": [{"order": "the ground state's order (spins opposed in all of the Tc–Tc pairs at 3.92 Å and all at 5.96 Å)", "energy_meV_per_magnetic_atom": -16.5}, {"order": "spins opposed in all of the Tc–Tc pairs at 3.92 Å and half at 5.96 Å", "energy_meV_per_magnetic_atom": -16.3}, {"order": "spins opposed in all of the Tc–Tc pairs at 3.92 Å and none at 5.96 Å", "energy_meV_per_magnetic_atom": -16.1}, {"order": "spins opposed in half of the Tc–Tc pairs at 3.92 Å and half at 5.96 Å", "energy_meV_per_magnetic_atom": -7.9}, {"order": "parallel spins", "energy_meV_per_magnetic_atom": 0}]}, "structure": {"cell": {"a": 7.868, "b": 8.494, "c": 8.394}, "sites": [["Cs", "4e", 0, 0.25, 0.7259], ["Tc", "4c", 0.25, 0.25, 0.25], ["F", "4e", 0, 0.25, 0.2979], ["F", "8g", 0.25, 0.0242, 0.25], ["F", "8i", 0.2112, 0.25, 0.0248]], "relaxed_in": "r²SCAN", "starting_structure": "a calculated one from the Alexandria database"}, "ground_state": {"method": "r²SCAN", "program": "dft", "energy_above_hull_meV_per_atom": 39}, "notes_on_the_results": {"notes": ["By their coarse meshes of k-points, the list's energies can be several meV off.", "The crystal lies 39 meV per atom above another structure of this formula, one built by analogy with a form of RbCrF₅, in space group Pmc2_1.", "Spins are opposed in all of the Tc–Tc pairs at 3.93 Å. The spins form alternating (110) layers, 2.9 Å apart. The pairs that F bridges at over 140° are Tc–F–Tc at 3.93 Å (157°), all opposed.", "This is the lowest state found from eight collinear starts. The list's distances and energies, per Tc, are from rougher runs with fewer k-points, on the structure relaxed from parallel spins. With the two compared states relaxed and with the full k-points, this state lies 19.4 meV per Tc below parallel spins. The list leaves out further states, from −0.4 up.", "Without a U, the gap in r²SCAN of a compound with moments on an open d shell can be several times too narrow."]}}